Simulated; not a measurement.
{"formula": "GeNbTe", "space_group": "P4/nmm", "property": "optical response and colour of a metal", "method": {"name": "r²SCAN+rVV10", "program": "dft", "known_error": "In our tests on 21 metals, its reflectance near 633 nm missed the measured one by 4 percentage points in the median, but by 19 to 28 in copper, TiN and AuAl₂, and in an earlier test by 38 in VN."}, "notes": ["The spectrum is that of independent particles, without local fields or spin–orbit coupling. The free electrons' damping isn't calculated, but taken as 0.1 eV. The transitions between bands are smeared by 0.1 eV, and their lifetimes, which would smooth peaks and dips, are left out.", "A reflectance is a flat surface's at normal incidence, and the colour is that of its mirror reflection in daylight. They and ε are means over polarisations. The film is free-standing and has that mean ε, and the sunlight is AM1.5G. The sphere is far smaller than the wavelength, and a value for a range is a mean over photon energy.", "Local fields would change ε most for light polarised perpendicular to its layers.", "The lowest plasmon is taken as the first energy at which ε₁ rises through zero with an ε₂ under 2, or under 5 if that zero is sharp. The strongest peak of energy loss can lie far higher. Over 8 eV ε₁ often grazes zero, so the plasmon can be many eV wide, and another zero could have counted. Its energy hasn't been tested against measurement."], "structure": {"origin_choice": 2, "cell": {"a": 3.619, "c": 10.038}, "sites": [["Ge", "2a", 0.75, 0.25, 0], ["Nb", "2c", 0.25, 0.25, 0.2002], ["Te", "2c", 0.25, 0.25, 0.6628]], "relaxed_in": "r²SCAN+rVV10", "starting_structure": "a calculated one from the Alexandria database"}, "values": {"unscreened_plasma_energy_of_free_electrons_eV": 3.27, "least_unscreened_plasma_energy_over_polarisations_eV": 1.52, "polarisation_of_plasmon_and_onset": "across c", "lowest_plasmon_eV": 18.51, "interband_onset_eV": null, "reflectance_percent": {"450 nm": 46, "550 nm": 44, "633 nm": 41, "650 nm": 40}, "permittivity_at_633_nm": {"ε1": 16, "ε2": 11}, "interband_ε2": {"0.5 eV": 23, "0.75 eV": 13, "1 eV": 8.1, "1.25 eV": 6.4, "1.5 eV": 7.4, "2 eV": 11, "3 eV": 14, "5 eV": 17}, "colour_CIELAB": {"L*": 72, "a*": -2, "b*": -1, "C*": 2}, "sunlight_absorbed_by_an_opaque_piece_percent": 57, "daylight_through_a_10_nm_film_percent": 27, "width_of_hyperbolic_range_eV": 0.0, "absorption_of_a_small_sphere_in_water_um2_per_um3": {"400 to 700 nm": 9.4, "700 to 1350 nm": 5.6}, "mean_interband_ε2_from_800_to_2500_nm": 10}, "ground_state": {"method": "r²SCAN+rVV10", "program": "dft", "energy_above_hull_meV_per_atom": 59, "magnetic_order": "none"}, "notes_on_the_results": {"notes": ["The free electrons' plasma energy is 3.27 eV (3.9 across c and 1.5 along c). The plasmon is given for light polarised across c, where the crystal conducts best. That polarisation's ε₁ first rises through zero at 1.10 eV, but with an ε₂ of 10 that is too damped to count as a plasmon. The lowest zero that is sharp, or has little loss, is the plasmon at 18.51 eV.", "Up to 8 eV, the mean ε₂ of the transitions between bands has local peaks of 16 at 2.6 eV, 18 at 4.3 eV and 9.0 at 7.2 eV. For light polarised across c, the ε₂ of the transitions between bands is already over 1 at 0.3 eV, the lowest energy that is looked at, so no onset is given. A clear window, in which it stays under 1 just above the plasmon, is looked for only where the plasmon lies under 5 eV.", "Between 0.5 and 5 eV, a small sphere of it in water absorbs with its most prominent peak at 3.12 eV, where its cross-section for each volume is 18 μm² per μm³ and ε is 4.7 + 11i for the polarisation that absorbs most. By 5 eV that cross-section has risen further, to 31. The sphere's plasmon needs ε₁ near −3.5 and a small ε₂.", "From 0.54 eV to 1.10 eV, ε₁ is negative for one polarisation and positive for another, and that is the widest of several such stretches. But to count as hyperbolic it has to be larger in size than ε₂ in both, and no such range is 0.05 eV wide. Within that stretch it comes nearest at 0.77 eV, where ε is −14 + 18i across c and 5.1 + 6.3i along c."]}, "run_times": {"this_property": ["r²SCAN+rVV10 single point with independent-particle optics (6 atoms, 432 k-points, 92 bands, k·p interpolation between the k-points): 80 s on 4 vCPUs (Intel Xeon)."]}}